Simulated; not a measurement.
{"formula": "NiRhSn4", "space_group": "I4/mcm", "property": "optical response and colour of a metal", "method": {"name": "r²SCAN", "program": "dft", "known_error": "In our tests on 21 metals, its reflectance near 633 nm missed the measured one by 4 percentage points in the median, but by 19 to 28 in copper, TiN and AuAl₂, and in an earlier test by 38 in VN."}, "notes": ["The spectrum is that of independent particles, without local fields or spin–orbit coupling. The free electrons' damping isn't calculated, but taken as 0.1 eV. The transitions between bands are smeared by 0.1 eV, and their lifetimes, which would smooth peaks and dips, are left out.", "A reflectance is a flat surface's at normal incidence, and the colour is that of its mirror reflection in daylight. They and ε are means over polarisations. The film is free-standing and has that mean ε, and the sunlight is AM1.5G. The sphere is far smaller than the wavelength, and a value for a range is a mean over photon energy. The dip is the lowest clear local minimum from 390 to 750 nm, and its place is only rough.", "The lowest plasmon is taken as the first energy at which ε₁ rises through zero with an ε₂ under 2, or under 5 if that zero is sharp. The strongest peak of energy loss can lie far higher. Over 8 eV ε₁ often grazes zero, so the plasmon can be many eV wide, and another zero could have counted. Its energy hasn't been tested against measurement."], "structure": {"cell": {"a": 6.414, "c": 11.41}, "sites": [["Ni", "4c", 0, 0, 0], ["Rh", "4a", 0, 0, 0.25], ["Sn", "16l", 0.1628, 0.6628, 0.1288]], "relaxed_in": "r²SCAN", "starting_structure": "a calculated one from the Alexandria database"}, "values": {"unscreened_plasma_energy_of_free_electrons_eV": 4.3, "least_unscreened_plasma_energy_over_polarisations_eV": 3.98, "polarisation_of_plasmon_and_onset": "across c", "lowest_plasmon_eV": 14.82, "interband_onset_eV": null, "reflectance_percent": {"450 nm": 53, "550 nm": 54, "633 nm": 55, "650 nm": 56}, "permittivity_at_633_nm": {"ε1": 0.97, "ε2": 22}, "dip_in_reflectance": {"wavelength_nm": 490, "reflectance_percent": 51}, "interband_ε2": {"0.5 eV": 50, "0.75 eV": 44, "1 eV": 35, "1.25 eV": 35, "1.5 eV": 32, "2 eV": 22, "3 eV": 20, "5 eV": 11}, "colour_CIELAB": {"L*": 78, "a*": 1, "b*": 1, "C*": 2}, "sunlight_absorbed_by_an_opaque_piece_percent": 41, "daylight_through_a_10_nm_film_percent": 21, "width_of_hyperbolic_range_eV": 0.0, "absorption_of_a_small_sphere_in_water_um2_per_um3": {"400 to 700 nm": 12, "700 to 1350 nm": 4.4}, "mean_interband_ε2_from_800_to_2500_nm": 38}, "ground_state": {"method": "r²SCAN", "program": "dft", "energy_above_hull_meV_per_atom": 109, "magnetic_order": "none"}, "notes_on_the_results": {"notes": ["The free electrons' plasma energy is 4.30 eV (4.4 across c and 4.0 along c). The plasmon is given for light polarised across c, where the crystal conducts best. That polarisation's ε₁ first rises through zero at 1.07 eV, but with an ε₂ of 35 that is too damped to count as a plasmon. The lowest zero that is sharp, or has little loss, is the plasmon at 14.82 eV.", "For light polarised across c, the ε₂ of the transitions between bands is already over 1 at 0.3 eV, the lowest energy that is looked at, so no onset is given. A clear window, in which it stays under 1 just above the plasmon, is looked for only where the plasmon lies under 5 eV.", "At 633 nm, depending on the polarisation, it reflects 55% across c and 53% along c, a contrast of 2 points.", "The absorption of a small sphere of it in water has no strong, clear peak between 0.5 and 5 eV, but rises to 45 μm² per μm³ by 5 eV. The sphere's plasmon needs ε₁ near −3.5 and a small ε₂.", "From 1.40 eV to 1.66 eV, ε₁ is negative for one polarisation and positive for another, and that is the widest of several such stretches. But to count as hyperbolic it has to be larger in size than ε₂ in both, and no such range is 0.05 eV wide. Within that stretch it comes nearest at 1.47 eV, where ε is −2.2 + 34i across c and 2.2 + 32i along c.", "The remaining notes are on the crystal's structure and ground state.", "The crystal lies 109 meV per atom above another structure of this formula, one from Alexandria in space group P4/mmm."]}, "run_times": {"this_property": ["r²SCAN single point with independent-particle optics (12 atoms, 245 k-points, 181 bands, k·p interpolation between the k-points): 3.5 min on 4 vCPUs (Intel Xeon)."]}}